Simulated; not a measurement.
{"title": "GeH₂C₄H₉* → GeH₂* + H* + CH₂C(CH₃)₂(g), at the two atoms of one dimer (Ge–GeH₂C₄H₉ and Ge–H) on Si(001)-2×1, with its top layer of Ge", "sort": "β-hydride elimination", "process": "epitaxy on Si from the vapour, or its doping, pretreatment or contamination", "equation": "GeH₂C₄H₉* → GeH₂* + H* + CH₂C(CH₃)₂(g)", "surface": "Si(001)-2×1, with its top layer of Ge: rows of dimers, eight to a cell. It is clean but for the reacting site. The site is the two atoms of one dimer (Ge and Ge), of which the first bears GeH₂C₄H₉ and the second H. In the equation, * marks a group on the surface.", "series": [{"series": "β-hydride elimination, as the reaction changes (crystal: Si; face: (001)-2×1; cover of the other sites: none; site: the two atoms of one dimer; other atom's group: H; top layers: with its top layer of Ge)", "what_changes": "the reaction", "here": "GeH₂C₄H₉* → GeH₂* + H* + CH₂C(CH₃)₂(g), at the two atoms of one dimer (Ge–GeH₂C₄H₉ and Ge–H)"}, {"series": "β-hydride elimination, as the top layers change (reaction: GeH₂C₄H₉* → GeH₂* + H* + CH₂C(CH₃)₂(g); crystal: Si; face: (001)-2×1; cover of the other sites: none; site: the two atoms of one dimer; other atom's group: H)", "what_changes": "the top layers", "here": "with its top layer of Ge, at the two atoms of one dimer (Ge–GeH₂C₄H₉ and Ge–H)"}], "method": {"slab": "The slab has 7 atomic layers, and was built at the bulk's r²SCAN+rVV10 lattice constants. Its lowest two layers are held, as is the underside's ending of H. The top's reconstruction and cover were chosen, and weren't tested against others. For this record DFT relaxed all but the 64 held atoms of the slab's 161 (Ge₁₇Si₉₆C₄H₄₄), in a periodic cell of 15.37 by 15.37 Å at 90° (2.36 nm²) that is 27.5 Å high. Any DFT that went into making the slab beforehand, as for its lattice constants, was done in our DFT code, another plane-wave PAW code.", "dft": "Plane-wave PAW DFT in VASP 6.6.1, with a cutoff of 500 eV, the single k-point (0.25, 0.25), Gaussian smearing of 0.02 eV and a dipole correction. Each gas is one molecule in a box, at the same cutoff. The PAW datasets are VASP's C_GW_new, Ge_d, H_GW and Si, whose projectors are applied in real space on slabs. Structures were converged on r²SCAN+rVV10's own forces, to 0.03 eV/Å unless a doubt says otherwise, by our optimiser, in which a learned potential only chooses the next point, or for some of this step's minima by a preconditioned L-BFGS on DFT's forces alone. Each energy is then a single point from a fresh start, with its total moment held at a whole number. Where a closed shell on a slab had orbitals that polarise easily, or a narrow gap, a start with opposed moments was tried too, and a triplet if that won, if the gap was narrow or, in r²SCAN+rVV10, if one atom had filled and empty levels close together. A molecule with a small gap was tried at other total moments. Other methods began from r²SCAN+rVV10's moments, and on a slab kept an open shell's total. The lowest state is given, and that search can miss a lower one. The values in HSE06-D3(BJ), rev-vdW-DF2 and RPBE are such single points on r²SCAN+rVV10's structures, and not those methods' own minima or saddles. RPBE has no dispersion term, so can put a state that dispersion binds, as it does a large adsorbed molecule, far too high. Short launches in RPBE start each run, seed its spins, and print the charges of r²SCAN+rVV10's orbitals, which they then hold still. Their energies and forces, of which VASP can warn, aren't used.", "search": "Paths were searched with the potential PET-MAD (PET-MAD-S 1.6, learned from r²SCAN without spin), with D3(BJ) added. From 3 choices of reacting atoms it relaxed 307 poses with the bonds half made, tried to climb from 25 of them to saddles, and drove the bonds from 30 other starts, and found 29 paths, repeats included. The choices were of these sorts: the group's β H atom goes to a surface Ge atom that is two bonds from its site; the group's β H atom goes to a surface Ge atom that is three or more bonds from its site. 3 of the lowest paths were then tried in DFT. The record gives one that runs downhill from the gas if there is one, and otherwise the lowest, preferring those without side reactions. Each saddle has a negative curvature in DFT, and was followed down on both sides. A lower path, or another reaction altogether, may exist.", "zero_point_terms": "They are harmonic, from the vibrations of 15 atoms at and around the reacting bonds, with all the others held. Each is for r²SCAN+rVV10's own states, and needn't suit a method whose value is between others. None is given for a value whose free molecule isn't wholly among those atoms. DFT's are from central differences of 0.03 Å, which soften the turning of an X–H, so that a free H₂'s or HF's reads up to about 200i cm⁻¹. "}, "known_errors": ["Too few measurements were found to check this sort of step. Against 2 barriers to ethylene's leaving from ethyl groups on Si(001), with and without Ge, with zero-point terms added and the lowest of our mechanisms for each, r²SCAN+rVV10 was off by 0.06 eV on average (3% of their mean size), and too high in 1. On the same structures the error was 0.17 eV (9%) in HSE06-D3(BJ), 0.16 eV (8%) in rev-vdW-DF2, 0.59 eV (31%) in RPBE. Both references rest on desorption peaks with an assumed prefactor, and are uncertain by about 15%. These checks, and any counts of repeated searches, are from calculations in our DFT code, another code. On our DFT code's structures for 81 cases, VASP's barriers and energies differed from that code's by a mean 0.016 eV in r²SCAN+rVV10 (1.4% of their mean size), by 0.009 eV or less in HSE06-D3(BJ) and RPBE (under 1%), and by 0.031 eV in rev-vdW-DF2 (3%). In the 38 quickest of 64 cases that were repeated whole, r²SCAN+rVV10's values differed by a median 0.013 eV (1%). But three of those searches ended with another path or site, and had values up to fourfold, or 1.5 eV, apart.", "In 94 random steps of this kind, a second search with two to four times the tries found a path more than 0.1 eV lower, or one with no barrier, in 6, where barriers averaged 1.0 eV. Six slower ones hadn't ended, and neither search can find a mechanism that wasn't among its routes.", "In our DFT code, a finer k-mesh moved barriers and reaction energies by under 0.01 eV on average (under 1%), and by 0.17 eV at most.", "Energies are electronic ones, extrapolated to no smearing, with no zero-point, thermal or entropy terms and no spin–orbit coupling. They hold for this slab and coverage, and the slab's size wasn't varied for this case."], "doubts": ["Some of these results are doubtful; see the notes after them."], "reacting_bonds": {"site_and_mechanism": "the group's β H atom goes to a surface Ge atom that is three or more bonds from its site", "bonds_to_form": ["H157–Ge10"], "bonds_to_break": ["C148–H157"], "bonds_free_to_break_or_stay": ["Ge146–C148", "Ge146–C147"]}, "outcome": "One saddle was found on the path. The path's largest rise is from the path's start to the products apart.", "values": [{"quantity": "barrier", "definition": "The energy of the saddle less that of the path's start.", "eV": {"r²SCAN+rVV10": 1.55, "HSE06-D3(BJ)": 1.75, "rev-vdW-DF2": 1.53, "RPBE": 1.74}, "agreement": "The slab's 3 methods with dispersion span 0.22 eV, or 14% of r²SCAN+rVV10's value.", "zero_point_term_to_add_eV": {"r²SCAN+rVV10": -0.16}}, {"quantity": "reverse barrier", "definition": "The energy of the saddle less that of the path's end.", "eV": {"r²SCAN+rVV10": 0.36, "HSE06-D3(BJ)": 0.38, "rev-vdW-DF2": 0.32, "RPBE": 0.42}, "agreement": "The slab's 3 methods with dispersion span 0.06 eV, or 17% of r²SCAN+rVV10's value.", "zero_point_term_to_add_eV": {"r²SCAN+rVV10": -0.03}}, {"quantity": "largest rise", "definition": "Each method's own largest rise from one state to a later one, between the reactants and the products, among the states that it calculated. In r²SCAN+rVV10 it's from the path's start to the products apart.", "eV": null}, {"quantity": "reaction energy", "definition": "The energy of the products apart less that of the surface before the step. It's negative where the step releases energy. The surface after was relaxed from this path's end, and may not be in its lowest form.", "eV": null}, {"quantity": "reaction energy before anything leaves", "definition": "The energy of the path's end less that of the surface before the step.", "eV": null}, {"quantity": "desorption energy of what leaves", "definition": "The energy of the products apart less that of the path's end. It includes the surface's relaxation afterwards, and no barrier to it was searched for.", "eV": {"r²SCAN+rVV10": 0.85, "HSE06-D3(BJ)": 0.85, "rev-vdW-DF2": 0.67, "RPBE": 0.11}, "agreement": "The slab's 3 methods with dispersion agree on the sign, and span 0.18 eV, or 21% of r²SCAN+rVV10's value. RPBE, without dispersion, has the same sign as r²SCAN+rVV10."}], "notes": ["Where two minima follow each other on the path, the saddle between them wasn't located. They can differ in conformation or in bonding.", "No rate is given, since the barrier or the vibrations that were calculated don't support one.", "HSE06-D3(BJ)'s exact exchange is on VASP's coarser grid (PRECFOCK = Fast). "], "states": {"about": "All of these are r²SCAN+rVV10's, unless a key names another method. An atom's number is its place in the cell, and a bonded neighbour is any atom within about 1.3 times the sum of the covalent radii, which at a saddle can be a mere contact. Energies count from the surface before the step, with any arriving gas far away. An imaginary wavenumber is from DFT's curvature along a direction that the optimiser's model gave, so its size is roughly a lower limit. Stiff vibrations are the harmonic ones above 1300 cm⁻¹, of the atoms around the reacting bonds alone. A slab's gap and edges are those of the whole thin slab at its k-points, surface states and underside included, so they aren't the material's own. Those points omit Γ, so they can overstate even the slab's gap, and serve only to compare states. Where a molecule has no bound empty level, its LUMO is a state of its box. The dipole is the whole cell's, and is positive where its positive end is on top. Bader's charges are left out where their basins were doubtful, and on a slab with covalent bonds between like atoms, where their signs can mislead. Hirshfeld's are on another scale, and are usually several times smaller. ", "in_order": [{"state": "the surface before the step", "is": "a minimum", "energy_eV": 0.0, "lengths_Å": {"H157–Ge10": 6.5, "C148–H157": 1.1, "Ge146–C148": 2.98, "Ge146–C147": 1.96}, "stiff_vibrations_per_cm": [1334, 1347, 1421, 2066, 2110, 2970, 2988, 3024], "bonded_neighbours_Å": {"Ge10": "Si26 2.37, Si22 2.37, Ge9 2.52", "Ge146": "H161 1.53, H160 1.54, C147 1.96, Ge11 2.42", "C147": "H158 1.10, H159 1.10, C148 1.53, Ge146 1.96", "C148": "H157 1.10, C153 1.53, C149 1.53, C147 1.53", "H157": "C148 1.10"}, "hirshfeld_charges_e": {"Ge10": 0.1, "Ge146": 0.22, "C147": -0.14, "C148": -0.02, "H157": 0.04}, "gap_eV": {"r²SCAN+rVV10": 0.9, "HSE06-D3(BJ)": 1.29}, "band_edges_from_the_vacuum_eV": {"r²SCAN+rVV10": {"highest_filled": -5.19, "lowest_empty": -4.29}, "HSE06-D3(BJ)": {"highest_filled": -5.35, "lowest_empty": -4.06}}, "dipole_e_Å": 0.14}, {"state": "the path's start", "is": "a minimum", "energy_eV": -0.06, "lengths_Å": {"H157–Ge10": 4.97, "C148–H157": 1.1, "Ge146–C148": 2.97, "Ge146–C147": 1.96}, "stiff_vibrations_per_cm": [1335, 1346, 1420, 2094, 2111, 2971, 2986, 3027], "bonded_neighbours_Å": {"Ge10": "Si22 2.37, Si26 2.37, Ge9 2.52", "Ge146": "H160 1.53, H161 1.53, C147 1.96, Ge11 2.41", "C147": "H159 1.10, H158 1.10, C148 1.53, Ge146 1.96", "C148": "H157 1.10, C153 1.53, C149 1.53, C147 1.53", "H157": "C148 1.10"}, "hirshfeld_charges_e": {"Ge10": 0.12, "Ge146": 0.22, "C147": -0.14, "C148": -0.02, "H157": 0.04}, "gap_eV": {"r²SCAN+rVV10": 0.91, "HSE06-D3(BJ)": 1.3}, "dipole_e_Å": 0.14}, {"state": "intermediate 1", "is": "a minimum", "energy_eV": 0.01, "lengths_Å": {"H157–Ge10": 3.5, "C148–H157": 1.1, "Ge146–C148": 2.94, "Ge146–C147": 1.96}}, {"state": "the saddle", "is": "a saddle", "energy_eV": 1.48, "lengths_Å": {"H157–Ge10": 1.59, "C148–H157": 2.09, "Ge146–C148": 2.99, "Ge146–C147": 2.12}, "angles_deg": {"C148–H157–Ge10": 167}, "stiff_vibrations_per_cm": [1337, 1361, 1476, 1729, 2051, 2095, 3042, 3148], "bonded_neighbours_Å": {"Ge10": "H157 1.59, Si26 2.38, Si22 2.39, Ge9 2.59", "Ge146": "H161 1.53, H160 1.54, C147 2.12, Ge11 2.43", "C147": "H158 1.09, H159 1.09, C148 1.42, Ge146 2.12", "C148": "C147 1.42, C149 1.48, C153 1.48", "H157": "Ge10 1.59"}, "hirshfeld_charges_e": {"Ge10": 0.02, "Ge146": 0.22, "C147": -0.12, "C148": 0.13, "H157": -0.07}, "gap_eV": {"r²SCAN+rVV10": 0.54, "HSE06-D3(BJ)": 0.86}, "dipole_e_Å": 1.03}, {"state": "the path's end", "is": "a minimum", "lengths_Å": {"H157–Ge10": 1.56, "C148–H157": 3.9, "Ge146–C148": 2.58, "Ge146–C147": 2.19}, "stiff_vibrations_per_cm": [1352, 1402, 1539, 1955, 2082, 2107, 3082, 3181], "bonded_neighbours_Å": {"Ge10": "H157 1.56, Si22 2.40, Si26 2.40, Ge9 2.58", "Ge146": "H161 1.53, H160 1.53, C147 2.19, Ge11 2.40", "C147": "H159 1.09, H158 1.09, C148 1.38, Ge146 2.19", "C148": "C147 1.38, C149 1.48, C153 1.49", "H157": "Ge10 1.56"}, "hirshfeld_charges_e": {"Ge10": 0.01, "Ge146": 0.25, "C147": -0.08, "C148": 0.1, "H157": -0.09}, "gap_eV": {"r²SCAN+rVV10": 0.68, "HSE06-D3(BJ)": 1.0}, "dipole_e_Å": 1.16}, {"state": "the surface after the step", "is": "a minimum", "lengths_Å": {"H157–Ge10": 1.55}, "stiff_vibrations_per_cm": [2010, 2060, 2111], "bonded_neighbours_Å": {"Ge10": "H157 1.55, Si22 2.39, Si26 2.40, Ge9 2.58", "Ge146": "H161 1.53, H160 1.53, Ge11 2.36, Si27 2.55", "H157": "Ge10 1.55"}, "hirshfeld_charges_e": {"Ge10": 0.02, "Ge146": 0.19, "H157": -0.08}, "gap_eV": {"r²SCAN+rVV10": 0.65, "HSE06-D3(BJ)": 0.96}, "band_edges_from_the_vacuum_eV": {"r²SCAN+rVV10": {"highest_filled": -5.06, "lowest_empty": -4.41}, "HSE06-D3(BJ)": {"highest_filled": -5.14, "lowest_empty": -4.17}}, "dipole_e_Å": 0.03, "other_bonds_since_the_reactants": "Si27–Ge146 formed"}, {"state": "the leaving gas", "is": "a molecule of C₄H₈", "stiff_vibrations_per_cm": [1330, 1437, 1688, 3117, 3204], "bonded_neighbours_Å": {"C147": "H159 1.09, H158 1.09, C148 1.33", "C148": "C147 1.33, C153 1.50, C149 1.50"}, "hirshfeld_charges_e": {"C147": -0.12, "C148": 0.02}, "homo_lumo_gap_eV": {"r²SCAN+rVV10": 5.78, "HSE06-D3(BJ)": 6.17}}]}, "structures": {"about": "Positions in Å of the reacting groups and the atoms that hold them, with the vacuum along +z. The slab is periodic in its plane, so two bonded atoms may be printed a cell apart. The minima and saddles are r²SCAN+rVV10's.", "the path's start": "Ge9 0.51 7.68 15.40; Ge10 2.91 7.69 14.61; Ge11 8.44 7.69 15.05; Si22 3.76 5.64 13.78; Si26 3.77 9.74 13.79; Ge146 7.49 7.52 17.26; C147 5.54 7.33 17.12; C148 4.78 7.20 18.44; C149 3.28 7.26 18.18; H150 2.70 7.18 19.11; H151 3.00 8.20 17.69; H152 2.97 6.44 17.53; C153 5.14 5.90 19.17; H154 4.58 5.81 20.10; H155 4.89 5.04 18.54; H156 6.20 5.84 19.41; H157 5.06 8.04 19.08; H158 5.20 8.22 16.57; H159 5.34 6.46 16.48; H160 8.14 6.29 17.91; H161 7.84 8.76 18.09", "the saddle": "Ge9 0.61 7.69 15.45; Ge10 3.15 7.69 14.95; Ge11 8.42 7.68 14.93; Si22 3.73 5.68 13.80; Si26 3.74 9.68 13.78; Ge146 6.93 8.59 16.62; C147 6.11 7.40 18.17; C148 4.70 7.46 18.25; C149 3.89 6.22 18.24; H150 2.85 6.40 17.98; H151 4.31 5.45 17.60; H152 3.92 5.83 19.27; C153 4.04 8.72 18.70; H154 3.06 8.84 18.25; H155 3.89 8.63 19.79; H156 4.65 9.60 18.52; H157 3.95 7.73 16.32; H158 6.54 6.40 18.09; H159 6.59 8.03 18.93; H160 7.66 9.71 17.40; H161 5.69 9.23 15.99", "the path's end": "Ge9 0.55 7.69 15.42; Ge10 3.10 7.68 15.02; Ge11 8.53 7.70 14.84; Si22 3.72 5.70 13.82; Si26 3.73 9.66 13.83; Ge146 7.42 7.99 16.95; C147 7.96 6.20 18.07; C148 6.65 6.08 18.51; C149 5.67 5.26 17.76; H150 4.73 5.79 17.59; H151 6.06 4.91 16.79; H152 5.42 4.38 18.36; C153 6.18 6.74 19.76; H154 5.25 7.29 19.58; H155 5.93 5.95 20.48; H156 6.92 7.40 20.19; H157 3.77 7.68 16.43; H158 8.32 5.53 17.29; H159 8.71 6.61 18.74; H160 7.86 9.05 17.97; H161 5.88 8.01 16.89"}, "notes_on_the_results": {"doubts": ["Another proposed path, which might be lower, came to nothing in DFT. The path has a hump, at which no saddle was found."]}, "run_times": ["relaxations with the learned potential PET-MAD and D3(BJ) (161 atoms): 169 s on 8 vCPUs (AMD EPYC).", "r²SCAN+rVV10 relaxation in VASP, with the learned potential PET-MAD choosing the steps, 6 runs (149 to 161 atoms): 965 to 4,793 s each on 32 vCPUs (AMD EPYC, Intel Xeon).", "r²SCAN+rVV10 single point in VASP, after a rough start in RPBE, 11 runs (149 to 161 atoms): 1,591 to 2,629 s each on 32 vCPUs (AMD EPYC, Intel Xeon).", "search for the step's paths with the learned potential PET-MAD and D3(BJ), 2 runs (161 atoms): 2,131 to 3,128 s each on 16 vCPUs (AMD EPYC).", "r²SCAN+rVV10 search for saddles and their ends in VASP, with the learned potential PET-MAD choosing the steps, 2 runs (161 atoms): 76,473 to 87,096 s each on 32 vCPUs (AMD EPYC).", "search for the lowest product with the learned potential PET-MAD and D3(BJ) (161 atoms): 428 s on 16 vCPUs (Intel Xeon).", "r²SCAN+rVV10 relaxation of a molecule in VASP, with the learned potential PET-MAD choosing the steps (12 atoms): 157 s on 8 vCPUs (Intel Xeon).", "r²SCAN+rVV10 single point of a molecule in VASP, after a rough start in RPBE, 2 runs (12 atoms): 125 to 128 s each on 8 vCPUs (AMD EPYC, Intel Xeon).", "rev-vdW-DF2 single point of a molecule in VASP, after a rough start in RPBE, 2 runs (12 atoms): 49 to 59 s each on 8 vCPUs (AMD EPYC, Intel Xeon).", "RPBE single point of a molecule in VASP, after a rough start in RPBE, 2 runs (12 atoms): 21 to 40 s each on 8 vCPUs (AMD EPYC, Intel Xeon).", "HSE06-D3(BJ) single point of a molecule in VASP, after a rough start in RPBE, 2 runs (12 atoms): 32 to 47 s each on 8 vCPUs (Intel Xeon).", "rev-vdW-DF2 single point in VASP, after a rough start in RPBE, 6 runs (149 to 161 atoms): 561 to 2,674 s each on 16 vCPUs (AMD EPYC, Intel Xeon).", "RPBE single point in VASP, after a rough start in RPBE, 6 runs (149 to 161 atoms): 387 to 1,948 s each on 16 vCPUs (AMD EPYC, Intel Xeon).", "HSE06-D3(BJ) single point in VASP, after a rough start in RPBE, 6 runs (149 to 161 atoms): 1,391 to 2,685 s each on 32 vCPUs (AMD EPYC, Intel Xeon).", "r²SCAN+rVV10 force constants by finite differences in VASP, 6 runs (149 to 161 atoms): 9,533 to 35,941 s each on 32 vCPUs (AMD EPYC).", "r²SCAN+rVV10 force constants by finite differences in VASP, 2 runs (12 atoms): 1,316 to 1,506 s each on 8 vCPUs (Intel Xeon).", "r²SCAN+rVV10 relaxation in VASP, by a preconditioned L-BFGS (149 atoms): 7,384 s on 32 vCPUs (AMD EPYC).", "r²SCAN+rVV10 relaxation of a molecule in VASP, by a preconditioned L-BFGS (12 atoms): 315 s on 8 vCPUs (AMD EPYC)."]}